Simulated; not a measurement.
{"formula": "Ba2PbThO6", "space_group": "P2_1/c", "property": "band gap", "method": {"name": "HSE06, without phonons or spin–orbit coupling, but for the values that name the coupling", "program": "dft", "known_error": "In our tests on 56 compounds of Tl, Pb or Bi, HSE06 without spin–orbit coupling missed the measured gap by 0.5 eV on average, and was usually too wide."}, "notes": ["The change that spin–orbit coupling makes to the gap is from HSE06 made self-consistent with it.", "In our tests on 16 gaps under 4 eV, HSE06 with the coupling was 0.2 eV narrower than measured on average, and it can be 1 eV narrower in an ionic crystal.", "Coordinates of k are in the reciprocal axes of the conventional cell."], "structure": {"cell": {"a": 6.233, "b": 6.219, "c": 10.745, "beta": 125.2}, "sites": [["Ba", "4e", 0.2424, 0.0192, 0.7488], ["Pb", "2a", 0, 0, 0], ["Th", "2d", 0.5, 0, 0.5], ["O", "4e", 0.18, 0.2294, 0.4617], ["O", "4e", 0.2294, 0.7203, 0.4611], ["O", "4e", 0.316, 0.0129, 0.244]], "relaxed_in": "r²SCAN", "starting_structure": "a calculated one from the Alexandria database"}, "values": {"band_gap_eV": 3.61, "gap_type": "indirect", "valence_top_at": "zone-boundary point k = (0, 0.5, 0.5)", "conduction_bottom_at": "Γ", "least_direct_gap_eV": 4.28, "least_direct_gap_at": "Γ", "band_gap_with_spin_orbit_eV": 3.35, "least_direct_gap_with_spin_orbit_eV": 4.2}, "ground_state": {"method": "r²SCAN", "program": "dft", "energy_above_hull_meV_per_atom": 22, "band_gap_eV": 2.71, "band_gap_with_spin_orbit_eV": 2.48, "magnetic_order": "none"}, "run_times": {"this_property": ["HSE06 single point with band energies, 2 runs (20 atoms): 24 s (12 k-points, bands at 1 k-point) and 69 s (36 k-points, bands at 9 k-points) on 16 vCPUs (Intel Xeon).", "HSE06+SOC single point with band energies (20 atoms, 12 k-points, bands at 1 k-point): 91 s on 32 vCPUs (Intel Xeon).", "Together these used 73 vCPU-minutes."]}}